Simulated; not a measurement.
{"title": "Dissociative adsorption, on bare Mo(110): AlHMe₂ monomer dissociates at its bond to H", "sort": "dissociative adsorption", "process": "Steps of this sort occur in chemical vapour and atomic layer deposition. These molecules and this surface are one of many combinations that were calculated for comparison, and need not be a working process.", "equation": "AlHMe₂ → AlMe₂* + H*", "notation": "A star marks what is bound to the surface. Me is methyl. AlHMe₂ arrives as a monomer. Such compounds can form dimers or chains, and the energies leave out what it takes to part those.", "surface": "bare Mo(110)", "molecules": ["AlHMe₂, hydridodimethylaluminium (DMAH)"], "series": [{"series": "on several surfaces: AlHMe₂ monomer dissociates at its bond to H", "what_changes": "the surface", "here": "bare Mo(110)"}], "method": {"slab": "The slab was cut from the bulk crystal, with 4 atomic layers. The lowest 2 are held at the bulk's places. The cell has r²SCAN+rVV10's own lattice constants. For this record DFT relaxed all but the 32 held atoms of the slab's 64 (Mo₆₄), in a periodic cell of 10.89 by 10.89 Å at 109° (1.12 nm²) that is 25 Å high.", "dft": "Plane-wave PAW DFT in our DFT code, with a cutoff of 510 eV (around which the plane waves fade out), a 3×3 mesh of k-points centred on Γ, Gaussian smearing of 0.2 eV and a dipole correction. Each gas is one molecule in a box, at the same cutoff. Structures were converged on r²SCAN+rVV10's own forces, to 0.03 eV/Å unless a doubt says otherwise, by our optimiser, in which a learned potential only chooses the next point. Each energy is then a single point with a search for lower electronic states, magnetic ones included. The values in rev-vdW-DF2 and RPBE are such single points on r²SCAN+rVV10's structures, and not those methods' own minima or saddles. RPBE has no dispersion term, so can put a state that dispersion binds, as it does a large adsorbed molecule, far too high.", "search": "Paths were searched with the potential PET-MAD (PET-MAD-S 1.6, learned from r²SCAN without spin), with D3(BJ) added. From 2 choices of reacting atoms it relaxed 224 poses with the bonds half made, tried to climb from 33 of them to saddles, and drove the bonds from 20 other starts, and found 37 paths, repeats included. The choices were of these sorts: over one Mo atom; with the molecule's Al brought to a Mo atom bonded to ten Mo, and its H to a Mo atom bonded to ten Mo. A second learned potential made 177 further searches for saddles and relaxed 200 poses of the adsorbed gas. 8 of the lowest paths were then tried in DFT. Each saddle has a negative curvature in DFT, and was followed down on both sides. A lower path, or another reaction altogether, may exist. Any barrier between the gas and the path's start wasn't searched for in DFT.", "zero_point_terms": "They are harmonic, from the vibrations of 12 atoms at and around the reacting bonds, with all the others held. Each is for r²SCAN+rVV10's own states, and needn't suit a method whose value is between others.", "warnings": "The optimiser's points go through the program's interface for dynamics, which can warn of a trajectory's energy whenever the search jumps to an unrelated structure. A real change of electronic state at a given structure shows against its single point, and is then listed as a doubt."}, "known_errors": ["This sort of step missed our check against measurements. Against 10 barriers from the gas to the dissociation of H₂, CH₄ and NH₃ on elemental metals, derived from experiments, r²SCAN+rVV10 was off by 0.34 eV on average (55% of their mean size), and too low in 9. Of 24 differences over 0.3 eV between those cases, r²SCAN+rVV10 had the right sign in 24, and was off by 0.26 eV (35%) on average. Most of the references are for a rigid face, where ours relaxes. That of H₂ on Ru is on the way in from the gas, where ours is a later saddle. No precursor was checked.", "In 97 random steps of this kind, searched with one potential, a second search with twice the tries found a path more than 0.1 eV lower, or one with no barrier, in 16, where barriers averaged 0.9 eV. Three slower ones hadn't ended, and neither search can find a mechanism that wasn't among its routes.", "On our structures, mostly of non-metals, VASP's single points repeated 133 of r²SCAN+rVV10's barriers to 0.008 eV on average (1% of their mean size), and 159 reaction energies to 0.012 eV (1%). A finer k-mesh moved such values by under 0.01 eV on average (under 1%), and by 0.17 eV at most.", "Energies are electronic ones, extrapolated to no smearing, with no zero-point, thermal or entropy terms and no spin–orbit coupling. They hold for this slab and coverage, and the slab's size wasn't varied for this case."], "doubts": ["Some of these results are doubtful; see the notes after them."], "reacting_bonds": {"site_and_mechanism": "with the molecule's Al brought to a Mo atom bonded to ten Mo, and its H to a Mo atom bonded to ten Mo", "bonds_to_break": ["Al65–H66"], "pairs_that_the_search_drew_together": ["Al65–Mo52", "H66–Mo64"]}, "outcome": "One saddle was found on the path.", "values": [{"quantity": "barrier"}, {"quantity": "saddle's energy from the gas", "definition": "The energy of the saddle less that of the reactants apart. It's negative where the saddle lies below the gas's level.", "eV": {"r²SCAN+rVV10": -2.8, "rev-vdW-DF2": -2.48, "RPBE": -1.65}, "agreement": "The slab's 2 methods with dispersion agree on the sign, and span 0.32 eV, or 11% of r²SCAN+rVV10's value. RPBE, without dispersion, has the same sign as r²SCAN+rVV10.", "zero_point_term_to_add_eV": {"r²SCAN+rVV10": -0.03}}, {"quantity": "reverse barrier"}, {"quantity": "adsorption energy", "definition": "The energy of the path's start less that of the reactants apart. It's negative where the gas binds, before it reacts. Only places near the reacting sites were searched.", "eV": {"r²SCAN+rVV10": -2.87, "rev-vdW-DF2": -2.56, "RPBE": -1.72}, "agreement": "The slab's 2 methods with dispersion agree on the sign, and span 0.31 eV, or 11% of r²SCAN+rVV10's value. RPBE, without dispersion, has the same sign as r²SCAN+rVV10.", "zero_point_term_to_add_eV": {"r²SCAN+rVV10": 0.04}}, {"quantity": "reaction energy", "definition": "The energy of the path's end less that of the reactants apart. It's negative where the step releases energy. The product is the minimum in which this path ends, and may not be the lowest.", "eV": {"r²SCAN+rVV10": -2.92, "rev-vdW-DF2": -2.6, "RPBE": -1.75}, "agreement": "The slab's 2 methods with dispersion agree on the sign, and span 0.32 eV, or 11% of r²SCAN+rVV10's value. RPBE, without dispersion, has the same sign as r²SCAN+rVV10.", "zero_point_term_to_add_eV": {"r²SCAN+rVV10": 0.02}}], "notes": ["In the potential, 8 of the 37 paths that were found reached the product with no saddle.", "DFT's first path began at -2.91 eV from the reactants apart in r²SCAN+rVV10, had no saddle, and left the barrier unknown. It then tried the proposed paths that have saddles. This record gives the second path. The first's last energy is -2.91 eV."], "states": {"about": "All of these are r²SCAN+rVV10's, unless a key names another method. An atom's number is its place in the cell, and a bonded neighbour is any atom within about 1.3 times the sum of the covalent radii, which at a saddle can be a mere contact. Energies count from the surface before the step, with any arriving gas far away. An imaginary wavenumber is from DFT's curvature along a direction that the optimiser's model gave, so its size is a lower limit. Where a molecule has no bound empty level, its LUMO is a state of its box. A d band's centre is taken from 10 eV below the Fermi level to 5 eV above. The dipole is the whole cell's, and is positive where its positive end is on top.", "in_order": [{"state": "the surface before the step", "is": "a minimum", "bonded_neighbours_Å": {"Mo52": "10 Mo at 2.65 to 3.14", "Mo64": "10 Mo at 2.65 to 3.15"}, "bader_charges_e": {"Mo52": -0.07, "Mo64": -0.07}, "work_function_eV": 4.74, "d_band_centres_from_the_fermi_level_eV": {"Mo52": -0.34, "Mo64": -0.34}, "dipole_e_Å": 0.08}, {"state": "the arriving gas", "is": "a molecule of AlC₂H₇", "lengths_Å": {"Al65–H66": 1.59}, "bonded_neighbours_Å": {"Al65": "H66 1.59, C67 1.95, C71 1.95", "H66": "Al65 1.59"}, "bader_charges_e": {"Al65": 2.32, "H66": -0.77}, "homo_lumo_gap_eV": {"r²SCAN+rVV10": 5.52}}, {"state": "the path's start", "is": "a minimum", "energy_eV": -2.87, "lengths_Å": {"Al65–H66": 1.79, "Al65–Mo52": 2.79, "H66–Mo64": 1.82}, "bonded_neighbours_Å": {"Mo52": "H70 2.16, C67 2.39, 10 Mo at 2.74 to 3.20, Al65 2.79", "Mo64": "H66 1.82, Al65 2.67, 10 Mo at 2.69 to 3.23", "Al65": "H66 1.79, C71 1.96, C67 2.09, Mo64 2.67, Mo52 2.79, Mo49 2.81", "H66": "Al65 1.79, Mo64 1.82"}, "bader_charges_e": {"Mo52": 0.18, "Mo64": 0.05, "Al65": 1.93, "H66": -0.64, "sum over the atoms from the gas": -0.15}, "work_function_eV": 4.49, "dipole_e_Å": 0.22, "other_bonds_since_the_reactants": "Mo49–Al65, Mo52–C67, Mo52–H70 and Mo64–Al65 formed"}, {"state": "the saddle", "is": "a saddle", "energy_eV": -2.8, "lengths_Å": {"Al65–H66": 2.08, "Al65–Mo52": 2.79, "H66–Mo64": 1.81}, "imaginary_wavenumber_per_cm": 403, "bonded_neighbours_Å": {"Mo52": "H70 2.15, C67 2.39, 10 Mo at 2.75 to 3.22, Al65 2.79", "Mo64": "H66 1.81, 10 Mo at 2.64 to 3.26, Al65 2.65", "Al65": "C71 1.96, C67 2.10, Mo64 2.65, Mo49 2.77, Mo52 2.79, Mo61 3.22", "H66": "Mo64 1.81"}, "bader_charges_e": {"Mo52": 0.2, "Mo64": -0.09, "Al65": 1.9, "H66": -0.54, "sum over the atoms from the gas": -0.07}, "work_function_eV": 4.46, "dipole_e_Å": 0.24, "other_bonds_since_the_reactants": "Mo49–Al65, Mo52–C67, Mo52–H70, Mo61–Al65 and Mo64–Al65 formed"}, {"state": "the path's end", "is": "a minimum", "energy_eV": -2.92, "lengths_Å": {"Al65–H66": 2.73, "Al65–Mo52": 2.72, "H66–Mo64": 1.9}, "bonded_neighbours_Å": {"Mo52": "C67 2.40, Al65 2.72, 10 Mo at 2.75 to 3.21", "Mo64": "H66 1.90, 10 Mo at 2.64 to 3.25, Al65 2.79", "Al65": "C71 1.96, C67 2.09, Mo49 2.69, Mo52 2.72, Mo64 2.79, Mo61 3.30", "H66": "Mo64 1.90, Mo60 2.02, Mo61 2.07"}, "bader_charges_e": {"Mo52": 0.17, "Mo64": -0.06, "Al65": 1.81, "H66": -0.49, "sum over the atoms from the gas": -0.13}, "work_function_eV": 4.46, "dipole_e_Å": 0.24, "other_bonds_since_the_reactants": "Mo49–Al65, Mo52–C67, Mo60–H66, Mo61–Al65, Mo61–H66 and Mo64–Al65 formed"}]}, "structures": {"about": "Positions in Å of the reacting groups and the atoms that hold them, with the vacuum along +z. The slab is periodic in its plane, so two bonded atoms may be printed a cell apart. The minima and saddles are r²SCAN+rVV10's.", "the path's start": "Mo49 3.65 5.17 12.56; Mo52 4.56 2.58 12.77; Mo60 -0.93 2.57 12.59; Mo61 0.91 5.15 12.60; Mo64 1.78 2.53 12.63; Al65 2.93 3.62 14.78; H66 1.67 2.39 14.44; C67 4.61 2.45 15.16; H68 4.13 1.67 15.76; H69 5.15 3.14 15.81; H70 5.42 1.89 14.62; C71 2.47 4.48 16.48; H72 3.25 5.18 16.79; H73 1.54 5.04 16.40; H74 2.36 3.74 17.27", "the saddle": "Mo49 3.66 5.17 12.55; Mo52 4.52 2.58 12.81; Mo60 -0.91 2.59 12.62; Mo61 0.91 5.17 12.60; Mo64 1.78 2.51 12.58; Al65 2.81 3.68 14.72; H66 0.98 2.88 14.16; C67 4.48 2.49 15.20; H68 3.97 1.73 15.80; H69 4.99 3.20 15.86; H70 5.31 1.92 14.71; C71 2.22 4.39 16.44; H72 2.97 5.06 16.87; H73 1.30 4.97 16.33; H74 2.03 3.59 17.16", "the path's end": "Mo49 3.67 5.18 12.53; Mo52 4.54 2.57 12.80; Mo60 -0.93 2.58 12.60; Mo61 0.90 5.14 12.65; Mo64 1.80 2.53 12.58; Al65 3.06 3.77 14.74; H66 0.55 3.40 13.72; C67 4.63 2.47 15.20; H68 4.10 1.74 15.81; H69 5.19 3.15 15.84; H70 5.42 1.88 14.67; C71 2.29 4.26 16.47; H72 3.02 4.79 17.09; H73 1.42 4.92 16.35; H74 1.96 3.37 17.01"}, "notes_on_the_results": {"doubts": ["One of the potential's lowest adsorbed complexes reacted as DFT relaxed it, by this step or another, so there may be a way with no barrier, or a deeper well before the saddle."]}, "run_times": ["search for the step's paths with the learned potential PET-MAD and D3(BJ) (74 atoms): 1,086 s on 16 vCPUs (AMD EPYC).", "first guesses at the step's saddles with the learned potential PET-MAD and D3(BJ) (74 atoms): 209 s on 16 vCPUs (AMD EPYC).", "searches for saddles and their ends with a learned potential, and not DFT, 3 runs (74 atoms): 21 to 39 s each on one shared H100.", "turning groups about their bonds, with no energies: 2 s on 4 vCPUs (AMD EPYC).", "relaxations with a learned potential, and not DFT, 2 runs (74 atoms): 29 to 49 s each on one shared H100.", "checks of the proposed structures with the learned potential PET-MAD and D3(BJ), 2 runs (74 atoms): 13 to 83 s each on 8 vCPUs (AMD EPYC).", "r²SCAN+rVV10 relaxation in our DFT code, with the learned potential PET-MAD choosing the steps, 9 runs (64 to 74 atoms): 136 to 1,242 s each on 16 vCPUs (AMD EPYC, Intel Xeon).", "r²SCAN+rVV10 single point in our DFT code, with a search for lower electronic states, 13 runs (64 to 74 atoms): 494 to 1,906 s each on 16 vCPUs (AMD EPYC, AMD EPYC 9755, Intel Xeon).", "r²SCAN+rVV10 relaxation of a molecule in our DFT code, with the learned potential PET-MAD choosing the steps (10 atoms): 75 s on 8 vCPUs (Intel Xeon).", "r²SCAN+rVV10 single point of a molecule in our DFT code, with a search for lower electronic states (10 atoms): 65 s on 8 vCPUs (Intel Xeon).", "r²SCAN+rVV10 search for saddles and their ends in our DFT code, with the learned potential PET-MAD choosing the steps, 2 runs (74 atoms): 11,405 to 12,465 s each on 16 vCPUs (Intel Xeon).", "search for the lowest product with the learned potential PET-MAD and D3(BJ) (74 atoms): 348 s on 16 vCPUs (AMD EPYC).", "rev-vdW-DF2 single point of a molecule in our DFT code, with a search for lower electronic states (10 atoms): 27 s on 8 vCPUs (Intel Xeon).", "RPBE single point of a molecule in our DFT code, with a search for lower electronic states (10 atoms): 13 s on 8 vCPUs (Intel Xeon).", "rev-vdW-DF2 single point in our DFT code, with a search for lower electronic states, 2 runs (64 to 74 atoms): 246 to 279 s each on 16 vCPUs (AMD EPYC).", "RPBE single point in our DFT code, with a search for lower electronic states, 2 runs (64 to 74 atoms): 235 to 557 s each on 16 vCPUs (AMD EPYC, Intel Xeon).", "r²SCAN+rVV10 force constants by finite differences in our DFT code, 6 runs (64 to 74 atoms): 239 to 4,108 s each on 16 vCPUs (AMD EPYC, Intel Xeon).", "r²SCAN+rVV10 force constants by finite differences in our DFT code (10 atoms): 367 s on 8 vCPUs (Intel Xeon).", "rev-vdW-DF2 single points on 3 structures in our DFT code, with a search for lower electronic states (74 atoms): 2,588 s on 16 vCPUs (Intel Xeon).", "RPBE single points on 3 structures in our DFT code, with a search for lower electronic states (74 atoms): 888 s on 16 vCPUs (AMD EPYC)."]}